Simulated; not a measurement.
{"formula": "Ca2Sb2S5", "space_group": "P2_1/c", "property": "point defect", "of": {"defect": "Sb on S's site", "site": ["S", "4e", 0.1209, 0.191, 0.0633]}, "method": {"name": "r²SCAN+rVV10 supercell at one k-point, searched from several starting structures in PBEsol, corrected for its size, and set against HSE06's band edges", "program": "VASP 6.6.1, with our DFT code for the band edges and the permittivity, and pydefect 0.10.1 for the correction", "known_error": "This sort of defect wasn't checked systematically, but donors' levels deeper than 0.1 eV were 0.4 eV from measured ones on average, and anion vacancies' 0.6 eV, and localised holes were up to 0.8 eV too deep; formation energies were 0.5 eV off for Schottky and Frenkel pairs, nearly all in halides, and a like calculation of neutral oxygen vacancies was 0.8 eV off."}, "notes": ["The remaining notes are on the crystal's structure and ground state.", "The gap in r²SCAN+rVV10 is typically 20 to 30% too narrow, by our tests."], "caution": "Some of these results are doubtful; see the notes after them.", "structure": {"cell": {"a": 15.04, "b": 5.689, "c": 11.33, "beta": 111.17}, "sites": [["Ca", "4e", 0.1059, 0.2211, 0.3068], ["Ca", "4e", 0.3342, 0.231, 0.1672], ["Sb", "4e", 0.124, 0.7421, 0.5721], ["Sb", "4e", 0.3846, 0.6596, 0.9467], ["S", "4e", 0.0976, 0.7225, 0.2754], ["S", "4e", 0.1209, 0.191, 0.0633], ["S", "4e", 0.2983, 0.7309, 0.1581], ["S", "4e", 0.3044, 0.2206, 0.4033], ["S", "4e", 0.4998, 0.0111, 0.6534]], "relaxed_in": "r²SCAN+rVV10", "starting_structure": "a measured one from the Crystallography Open Database"}, "values": {"host_band_gap_eV": 2.14, "stable_charges": [2, 1, 0, -1], "transition_levels": [{"charges": "+2/+1", "above_valence_band_eV": 0.08, "below_conduction_band_eV": 2.06}, {"charges": "+1/0", "above_valence_band_eV": null, "below_conduction_band_eV": null}, {"charges": "0/-1", "above_valence_band_eV": 0.93, "below_conduction_band_eV": 1.21, "kind": "hole localised at the defect"}], "formation_energy_with_fermi_level_at_valence_band_top_eV": {"+3": 2.22, "+2": 1.94, "+1": 2.02, "0": 2.37, "-1": 3.3}, "formation_energy_with_fermi_level_in_mid_gap_eV": 2.23, "growth_for_these_energies": {"favours_the_defect": "most", "chemical_potentials_from_elements_at_0_K_eV": {"Sb": 0.0, "S": -0.53}, "in_equilibrium_with": ["elemental Sb", "solid Sb₂S₃ from the Materials Project"]}, "opposite_growth": {"chemical_potentials_from_elements_at_0_K_eV": {"Sb": -0.8, "S": 0.0}, "in_equilibrium_with": ["elemental S", "solid Sb₂S₃ from the Materials Project"], "adds_to_formation_energy_eV": 1.33}, "unpaired_electrons": {"+2": 1, "+1": 0, "0": 1, "-1": 0}}, "ground_state": {"method": "r²SCAN+rVV10", "program": "our DFT code", "energy_above_hull_meV_per_atom": 1, "magnetic_order": "none"}, "notes_on_the_results": {"notes": ["Charges from +3 to −1 were calculated, in a supercell of 72 atoms whose images lie 11.4 Å apart. There, at one mean-value k-point, away from Γ, VASP relaxed 18 defect structures with PBEsol, and then, with r²SCAN+rVV10, the best at each charge that the defect held. A relaxation stops, often at its first step in the second functional, once it is predicted to gain under 4 meV more in the first or 8 meV in the second, and that gain is counted. One that runs out of steps may have up to 50 meV left. The size correction (after Kumagai and Oba) uses a static permittivity of 12.1 to 19.0 by axis. Of three sites it is on the one that is lowest at a charge of −1, by 0.05 and 0.11 eV in PBEsol. Its other charges were started only there, and on another site its levels may differ. Of the five sites that S has, only three were calculated.", "Aligned by the mean electrostatic potential, HSE06's valence-band top lies 0.21 eV below r²SCAN+rVV10's, and its conduction-band bottom 0.21 eV above r²SCAN+rVV10's, whose gap is 1.72 eV with the supercell's settings. These values leave out spin–orbit coupling, which narrows the ground state's gap by 0.05 eV. Unless it is said below, a deep level stays put while those edges move, so its depth changes by that edge's shift.", "The level (+1/0) isn't settled, since if the localised hole comes out too deep, it comes out too near the valence band. The crossing (+1/−1) doesn't depend on that, and lies 0.64 eV above the valence-band top. At the level (0/−1) the hole is localised on and around one Sb (one with 2 Ca and 3 Sb neighbours). Its energy is taken from the orbital that it empties, in the distorted cell with that orbital filled, since r²SCAN would spread it out, and moves with the valence-band top from r²SCAN to HSE06. In our tests holes that spread this far over their neighbours came out 0.2 to 0.3 eV too deep in a cell of the usual size.", "At a charge of −1, it has 3 Sb at 2.84 to 3.00 Å and 3 Ca at 3.02 to 3.30 Å, where S had 1 Sb at 2.47 Å and 3 Ca at 2.85 to 3.00 Å, and lies 0.3 Å off the site. At a charge of +1, it has 1 S at 2.65 Å, 2 Sb at 2.75 to 3.23 Å and 3 Ca at 3.06 to 3.22 Å, where S had 2 Sb at 2.47 to 3.23 Å and 3 Ca at 2.85 to 3.00 Å, and one S atom has moved 0.8 Å towards the defect's site. At a charge of +2, with one unpaired electron and 51% of the atoms' spin on one Sb, it has 1 S at 2.48 Å, 1 Sb at 2.76 Å and 1 Ca at 3.14 Å, where S had 1 Sb at 2.47 Å and 3 Ca at 2.85 to 3.00 Å (of which 2 Ca are now 3.21 to 3.31 Å away), and lies 0.5 Å off the site, and one Sb atom has moved 0.8 Å off its site. At a charge of 0 the defect has the localised hole. 36% of its orbital is on one Sb, with 17% on one S and 15% on another Sb, up to 5.6 Å away. The first Sb's 3 bonds to Sb, of 2.84 to 3.00 Å, lengthen by between 0.03 and 0.11 Å, and its 2 bonds to Ca, of 3.03 Å, lengthen by 0.03 Å. Another bond of 2.76 Å, between one S and one Sb, shortens by 0.24 Å.", "At a charge of +3 it or the atoms near it can rearrange, but the best such structure that was found misses being stable by 0.29 eV where it comes nearest: it has 2 S at 2.45 to 2.59 Å, 1 Sb at 2.88 Å and 1 Ca at 3.00 Å, where S had 1 Sb at 2.47 Å and 3 Ca at 2.85 to 3.00 Å (of which 2 Ca are now 3.37 to 3.54 Å away), and lies 1.0 Å off the site, and one Ca atom has moved 0.9 Å away from the defect's site.", "The following capture's numbers are only for information, and aren't settled, since the carrier is loosely trapped, and in GaN such a one's emission came out 0.8 eV too low. At a charge of 0 the defect can capture an electron from the conduction-band bottom, which frees 1.21 eV. The atoms then move, by 3.5 amu^½ Å in mass-weighted distance, and give 0.40 eV to phonons, so the emission peaks at 0.81 eV. Of that relaxation, 0.14 eV is the correction for the cell's size, mostly for the ions' polarisation beyond it. The motion and its forces are only those within the cell. By the forces that set off that motion, the phonons' mean energy is 26 meV, and so the Huang–Rhys factor is 15. That makes the band 0.24 eV wide at half its height in the cold, and 0.35 eV at 300 K. The two states' parabolas cross 0.41 eV up, which is the classical barrier to capture without light. Any error in HSE06's gap passes into these energies.", "That near the valence-band top, and at so high a charge, (+2/+1) may not lie in the gap at all, given the error of the correction for the cell's size.", "These numbers aren't settled, and are only for information. Counted from the valence-band top, the runs put the level (+1/0) at 0.35 eV.", "The level (+2/+1) lies inside r²SCAN's own valence band, and would leave the gap if it moved with that edge to HSE06's. The charge 0 is stable by only 0.29 eV, which is within this method's error, so it may not be stable at all. Only the nearest neighbours are listed, so longer bonds may be left out."]}, "run_times": {"this_property": ["Our DFT code, r²SCAN single point (36 atoms, 12 k-points): 28 s on 4 vCPUs (AMD EPYC).", "Our DFT code, r²SCAN single point (36 atoms, 48 k-points): 23 s on 16 vCPUs (AMD EPYC).", "Our DFT code, r²SCAN single point with band energies, 6 runs (36 atoms, 12 k-points): from 13 s (bands at 10 k-points) to 52 s (bands at 60 k-points) on 16 vCPUs (AMD EPYC), summing to 2.6 min.", "Our DFT code, HSE06 single point with band energies (36 atoms, 12 k-points, bands at 2 k-points): 3.6 min on 32 vCPUs (Intel Xeon).", "Our DFT code, r²SCAN single point with band energies (36 atoms, 30 k-points, bands at 4 k-points): 25 s on 16 vCPUs (Intel Xeon).", "Our DFT code, r²SCAN DFPT Γ-point phonons, permittivity and Born charges with their ground state (36 atoms, 18 k-points): 92 min on 16 vCPUs (Intel Xeon).", "pydefect, finite-size charge corrections, 26 runs: 2 to 3 s each on 4 vCPUs, summing to 59 s.", "Its runs, timed or not, include those on the perfect crystal, and any on an element, but not those behind its hull of competing phases."]}}